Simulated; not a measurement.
{"formula": "WMoO6", "space_group": "Amm2", "property": "phonon spectrum", "method": {"name": "harmonic phonons by finite displacements in r²SCAN", "program": "Our DFT code for the forces and phonopy 4.13 for the interpolation, with our own scripts for the force constants and sums", "known_error": "In our tests of r²SCAN, 11 of 136 crystals with a measured structure had an imaginary mode, and in 7 crystals whose lowest mode was at 20i to 73i cm⁻¹, VASP's lay within 9 cm⁻¹ of it."}, "notes": ["The force constants are from frozen waves at 10 distinct wavevectors, on a superlattice that is at least 11 Å across.", "The LO–TO splitting is from Born charges and ε∞ found by perturbation theory in our DFT code with r²SCAN.", "The optical frequencies at Γ are without the shift of the longitudinal modes.", "The zone's boundary is listed only where a wave doubles the cell.", "The dispersion's lines are in the reciprocal axes of the conventional cell, and run from Γ up to the wave that doubles the primitive cell. A point with * is interpolated, which is least sure for the lowest branches, and can make a real mode imaginary. At ζ = 0 the longitudinal modes have their shift for that direction.", "A negative frequency is an imaginary one.", "Wavevectors q are in the reciprocal axes of the conventional cell.", "The values leave out spin–orbit coupling.", "The remaining notes are on the crystal's structure and ground state.", "The gap in r²SCAN is typically 20 to 30% too narrow, by our tests."], "caution": "Some of these results are doubtful; see the notes after them.", "structure": {"cell": {"a": 7.364, "b": 5.512, "c": 5.559}, "sites": [["W", "2a", 0, 0, 0], ["Mo", "2b", 0.5, 0, 0.1482], ["O", "4c", 0.2509, 0, 0.0693], ["O", "4d", 0, 0.2455, 0.7965], ["O", "4e", 0.5, 0.2443, 0.3425]], "relaxed_in": "r²SCAN", "starting_structure": "a calculated one from the Materials Project"}, "values": {"has_imaginary_modes": true, "most_imaginary_frequency_cm-1": -65, "most_imaginary_at": "q = (1/2, 0, 1)", "highest_frequency_cm-1": 1066, "optical_frequencies_at_gamma_cm-1": [85, 122, 122, 231, 262, 266, 283, 284, 290, 312, 320, 322, 346, 347, 450, 584, 720, 768, 803, 860, 985], "highest_longitudinal_frequency_at_gamma_cm-1": 998, "frequencies_at_zone_boundary_cm-1": {"q = (1/2, 0, 1)": [-65, 41, 139, 150, 151, 159, 210, 222, 232, 241, 277, 294, 397, 400, 406, 407, 408, 424, 670, 687, 863, 917, 1047, 1057], "q = (0, 0, 1)": [-64, -61, -55, 42, 66, 183, 218, 220, 286, 308, 308, 316, 322, 380, 406, 424, 432, 435, 523, 747, 864, 917, 1037, 1066], "q = (0, 1/2, 1/2)": [-58, 54, 70, 141, 177, 198, 200, 246, 270, 295, 306, 312, 317, 328, 366, 370, 413, 438, 558, 759, 800, 827, 1014, 1038], "q = (1/2, 0, 0)": [57, 60, 74, 77, 181, 219, 246, 254, 277, 286, 293, 297, 322, 327, 348, 348, 410, 432, 720, 768, 804, 860, 966, 988], "q = (1/2, 1/2, 1/2)": [96, 121, 148, 156, 174, 174, 207, 237, 278, 284, 302, 314, 346, 353, 365, 372, 406, 413, 730, 746, 763, 822, 1025, 1029]}, "dispersion_cm-1": {"(ζ, 0, 0)": {"ζ = 0": [0, 0, 0, 85, 122, 231, 259, 266, 283, 284, 290, 309, 320, 322, 346, 347, 398, 450, 720, 768, 803, 860, 963, 985], "ζ = 1/8*": [19, 19, 44, 84, 124, 233, 256, 265, 282, 284, 290, 308, 321, 322, 346, 347, 399, 448, 720, 768, 803, 860, 963, 985], "ζ = 1/4*": [36, 37, 74, 81, 136, 236, 247, 264, 279, 286, 288, 305, 322, 324, 347, 348, 403, 443, 720, 768, 804, 860, 964, 986], "ζ = 3/8*": [50, 52, 77, 80, 163, 231, 242, 259, 277, 287, 290, 301, 323, 326, 347, 348, 407, 436, 720, 768, 804, 860, 965, 987], "ζ = 1/2": [57, 60, 74, 77, 181, 219, 246, 254, 277, 286, 293, 297, 322, 327, 348, 348, 410, 432, 720, 768, 804, 860, 966, 988]}, "(0, ζ, 0)": {"ζ = 0": [0, 0, 0, 85, 122, 122, 231, 262, 266, 283, 286, 290, 312, 320, 322, 346, 395, 450, 584, 738, 803, 860, 985, 994], "ζ = 1/4*": [40, 49, 77, 113, 141, 156, 226, 231, 242, 272, 279, 297, 327, 336, 343, 359, 392, 446, 577, 754, 815, 870, 996, 1003], "ζ = 1/2": [56, 110, 127, 140, 148, 156, 169, 235, 244, 260, 294, 304, 329, 358, 368, 393, 401, 440, 558, 759, 841, 892, 1017, 1035], "ζ = 3/4*": [51, 62, 67, 70, 101, 173, 195, 227, 281, 292, 303, 305, 327, 374, 395, 413, 427, 434, 534, 750, 859, 911, 1032, 1062], "ζ = 1": [-64, -61, -55, 42, 66, 183, 218, 220, 286, 308, 308, 316, 322, 380, 406, 424, 432, 435, 523, 747, 864, 917, 1037, 1066]}, "(0, 0, ζ)": {"ζ = 0": [0, 0, 0, 85, 122, 123, 231, 262, 266, 284, 287, 290, 312, 320, 332, 347, 397, 450, 584, 720, 768, 832, 981, 998], "ζ = 1/4*": [41, 44, 82, 92, 156, 161, 220, 228, 228, 268, 282, 294, 331, 343, 350, 360, 396, 446, 578, 748, 796, 821, 994, 1008], "ζ = 1/2": [56, 92, 104, 151, 153, 155, 189, 226, 231, 235, 297, 302, 334, 353, 383, 399, 399, 441, 559, 789, 806, 854, 1016, 1037], "ζ = 3/4*": [50, 55, 56, 72, 91, 176, 202, 215, 276, 289, 302, 311, 326, 369, 402, 415, 424, 438, 535, 759, 849, 901, 1032, 1060], "ζ = 1": [-64, -61, -55, 42, 66, 183, 218, 220, 286, 308, 308, 316, 322, 380, 406, 424, 432, 435, 523, 747, 864, 917, 1037, 1066]}}, "density_of_states": {"bin_width_cm-1": 100, "percent_of_modes": [8, 17, 20, 21, 9, 2, 2, 6, 6, 2, 7], "percent_imaginary": 0.6}, "mean_frequency_cm-1": null, "zero_point_energy_meV_per_atom": null, "vibrational_entropy_J_per_K_mol_atoms": null, "isochoric_heat_capacity_J_per_K_mol_atoms": null}, "ground_state": {"method": "r²SCAN", "program": "our DFT code", "energy_above_hull_meV_per_atom": 7, "magnetic_order": "none"}, "notes_on_the_results": {"notes": ["There are imaginary modes at 3 of the 10 wavevectors that were calculated. The lowest calculated mode is 65i cm⁻¹ at q = (1/2, 0, 1). It has 95% of its kinetic energy on O. O moves furthest. So the crystal would distort at 0 K, unless zero-point motion prevents it. Heat can make such a structure stable, which harmonic phonons can't show.", "The sums over the modes don't count as values, since they need every mode to be real. With every imaginary mode, which is 0.6% of all, taken as a real one of the same size, the sums over the zone give a mean frequency of 403 cm⁻¹, a zero-point energy of 75.0 meV per atom, and at 298 K an entropy of 19.4 and a heat capacity of 18.1 J/(K·mol of atoms). The lowest gap in the spectrum runs from 450 to 523 cm⁻¹."]}, "run_times": {"this_property": ["Our DFT code, r²SCAN single point, 17 runs (8 atoms, 256 k-points): 18 to 32 s each on 4 vCPUs, summing to 6.5 min.", "Our DFT code, r²SCAN single point, 80 runs: from 9 s (16 atoms, 128 k-points) to 53 s (32 atoms, 64 k-points) on 16 vCPUs (AMD EPYC), summing to 23 min.", "Our DFT code, r²SCAN DFPT permittivity and Born charges with their ground state (8 atoms, 128 k-points, further k-points of its own for the field's response): 12 s on 16 vCPUs (AMD EPYC).", "phonopy, phonon spectrum and thermal properties from given force constants (8 atoms): 3 s on 4 vCPUs (AMD EPYC).", "phonopy, phonon density of states from given force constants (8 atoms): 3 s on 4 vCPUs (AMD EPYC).", "phonopy, phonon dispersion from given force constants (8 atoms): 2 s on 4 vCPUs (AMD EPYC).", "Together these used 6.8 vCPU-hours."]}}